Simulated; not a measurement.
{"formula": "Ca2MgPd4Ga3", "space_group": "P-4m2", "property": "orbital make-up of the electronic states", "method": {"name": "r²SCAN, with Löwdin's projections of the states", "program": "our DFT code", "known_error": "In our tests on 61 crystals, our DFT code and VASP agreed within 0.05 eV on a centre and 1 point on a share nine times in ten, but another choice of orbitals often changes a share by 10 to 60% of itself, and typically moves a centre by 0.1 eV, or by 0.3 for an early metal's d and 0.7 for a metal's p."}, "notes": ["Our DFT code projects the states on free atoms' orbitals, made orthogonal by Löwdin's method, and our own script averages over energy, so counts and shares are approximate.", "A shell's centre is the mean energy of the middle 80% of its filled states, over all its element's atoms, and its marks are the means around their 10% and 90% points. Its count includes its share of the bonds, so a formally empty shell has one too.", "Energies are from the Fermi level, and states are counted down to −12 eV, or −17 for Ga 4s and Ga 4p. A shell may have gaps between its marks, so its centre is a mean and needn't be a level. Weight in a distant band can pull a mark far out, and the centre too.", "Densities of states are of both spins, and are converged to about 5%, except beside narrow peaks and in dips. Those at the Fermi level are averaged over about 0.1 eV, so beside a steep edge they take in its tail.", "The rest of the states lies in shells that aren't named, such as most elements' outer s, or in no orbital, as between the atoms. Most metals' empty p shells aren't projected on, so their neighbours' counts and shares take in part of that weight.", "The empty d shell of Ca is projected on for the shares, and not for the counts.", "The d shell of Ca is wide enough to take in part of the neighbours' states, so its weight at the Fermi level can be too high."], "structure": {"cell": {"a": 4.123, "c": 11.171}, "sites": [["Ca", "2g", 0, 0.5, 0.2541], ["Mg", "1a", 0, 0, 0], ["Pd", "1c", 0.5, 0.5, 0.5], ["Pd", "1d", 0, 0, 0.5], ["Pd", "2g", 0, 0.5, 0.8538], ["Ga", "1b", 0.5, 0.5, 0], ["Ga", "2g", 0, 0.5, 0.6297]], "relaxed_in": "r²SCAN", "starting_structure": "a calculated one from the Alexandria database"}, "values": {"filled_shells": {"Pd 4d": {"electrons_per_atom": 9.4, "centre_eV": -3.47, "lower_mark_eV": -4.7, "upper_mark_eV": -2.4}, "Ga 4s": {"electrons_per_atom": 1.4, "centre_eV": -6.54, "lower_mark_eV": -8.2, "upper_mark_eV": -1.5}, "Ga 4p": {"electrons_per_atom": 2.5, "centre_eV": -2.8, "lower_mark_eV": -5.0, "upper_mark_eV": -0.4}}, "states_at_the_fermi_level_per_eV_per_atom": 0.41, "mean_states_per_eV_per_atom_in_ranges_from_the_fermi_level": {"−1.5 to 0 eV": 0.33, "−0.3 to 0 eV": 0.36, "0 to 0.3 eV": 0.45, "0 to 1.5 eV": 0.48}, "shares_at_the_fermi_level_percent": {"Ga 4p": 43, "Pd 4d": 19, "Ca 3d": 18, "Ga 4s": 5, "the rest": 16}, "states_at_the_fermi_level_per_eV_per_atom_of_its_element": {"Ca 3d": 0.36, "Pd 4d": 0.19, "Ga 4s": 0.062, "Ga 4p": 0.58}}, "ground_state": {"method": "r²SCAN", "program": "our DFT code", "energy_above_hull_meV_per_atom": 16, "magnetic_order": "none"}, "notes_on_the_results": {"notes": ["Within 1.5 eV of the Fermi level the density of states, per eV and atom and averaged over about 0.1 eV, is highest (0.53) at +1.05 eV. Within 1.5 eV of the Fermi level it is lowest (0.27) at −1.15 eV."]}, "run_times": {"this_property": ["Our DFT code, r²SCAN single point with density of states, 2 runs (10 atoms, 324 k-points, 1,536-point k-mesh for the density of states): 31 to 39 s each on 16 vCPUs (AMD EPYC).", "Of these, the runs added for the analysis of the shells (methods run: r²SCAN) used 10 vCPU-minutes.", "Of these, the runs added for the analysis of the Fermi level (methods run: r²SCAN) used 8.3 vCPU-minutes.", "A calculation may also rest on runs that weren't added for it."]}}